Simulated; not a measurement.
{"formula": "SrCrTeO6", "space_group": "P312", "property": "relaxed structure and formation energy", "method": {"name": "r²SCAN", "program": "dft", "known_error": "On oxides and halides in our tests, it missed measured formation enthalpies by 0.07 eV per atom and volumes by 1% on average. Its competing phases and elements may have used one too. Put on one zero, their energies agreed within 0.13 meV per atom in nine of ten, but about one magnetic run in fifty ended in another state."}, "notes": ["A learned potential took the relaxation's first steps, and DFT finished it. No distortion of lower symmetry was looked for, except any that an order of spins or orbitals brings, so the crystal may be unstable against one.", "The values with spin–orbit coupling rest on a further run, with no atom moved and the spins started along c. All the others leave it out.", "The hull is built from a list of measured and predicted phases of these elements, in the same method. Most of those were relaxed by a learned potential and then loosely by DFT, which in a few left the potential's cell as it was.", "In our tests the cohesive energies of 22 transition metals missed by 0.4 eV per atom on average, and a compound carries its elements' errors in proportion.", "Its gap is called direct or indirect in the zone of the magnetic cell, which is 4 times as large as the crystal's primitive cell and folds its bands.", "r²SCAN can choose the wrong magnetic order, or give one to a crystal that really has none."], "caution": "Some of these results are doubtful; see the notes after them.", "structure": {"cell": {"a": 5.118, "c": 5.395}, "sites": [["Sr", "1a", 0, 0, 0], ["Cr", "1d", "1/3", "2/3", 0.5], ["Te", "1f", "2/3", "1/3", 0.5], ["O", "6l", 0.002, 0.3846, 0.7002]], "relaxed_in": "r²SCAN", "before_relaxation": {"source": "a calculated one, made by putting other elements into a structure from the Materials Project or the Crystallography Open Database and relaxing it with the learned potential PET-OMat", "space_group": "P312", "cell": {"a": 5.18, "c": 5.462}, "sites": [["Sr", "1a", 0, 0, 0], ["Cr", "1d", "1/3", "2/3", 0.5], ["Te", "1f", "2/3", "1/3", 0.5], ["O", "6l", 0.0015, 0.3821, 0.7004]]}}, "values": {"formation_energy_eV_per_atom": -2.057, "energy_above_hull_meV_per_atom": 13, "cohesive_energy_eV_per_atom": 4.79, "band_gap_eV": 0.95, "gap_is_direct": false, "least_direct_gap_eV": 0.97, "density_g_per_cm3": 4.93, "volume_Å3_per_atom": 13.6, "magnetic_order": "antiferromagnetic", "kind_of_order_is_decided_in_this_method": true, "net_moment_μB_per_formula_unit": 0.0, "formation_energy_with_spin_orbit_eV_per_atom": -2.049, "band_gap_with_spin_orbit_eV": 0.95, "dimensions_of_bonding": 3, "is_polar": false, "nearest_neighbours_Å": {"Cr–O": 1.92, "Te–O": 1.93, "Sr–O": 2.54}, "neighbours": {"Sr": "6 O at 2.54 Å [SrO₆ octahedron, angles 84 to 96°]", "Cr": "6 O at 1.92 Å [CrO₆ octahedron, angles 80 to 99°]", "Te": "6 O at 1.93 Å [TeO₆ octahedron, angles 79 to 99°]", "O": "1 Cr at 1.92 Å, 1 Te at 1.93 Å (Cr–O–Te 100°) and 1 Sr at 2.54 Å"}, "lowest_mixture_of_other_formulas": [{"formula": "SrCrO4", "space_group": "P2_1/c", "share_of_atoms": 0.476, "formation_energy_eV_per_atom": -2.553, "structure_is_from": "the Materials Project"}, {"formula": "SrTe3O8", "space_group": "P4_2/m", "share_of_atoms": 0.381, "formation_energy_eV_per_atom": -1.535, "structure_is_from": "the Materials Project"}, {"formula": "Cr2TeO6", "space_group": "P4_2/mnm", "share_of_atoms": 0.143, "formation_energy_eV_per_atom": -1.886}], "energy_above_that_mixture_meV_per_atom": 13}, "notes_on_the_results": {"notes": ["Through its 6 O, Sr shares corners with 6 Cr and 6 Te. Through its 6 O, Cr shares edges with 3 Te, and corners with 6 Sr. Through its 6 O, Te shares edges with 3 Cr, and corners with 6 Sr.", "The formation energy is relative to fcc Sr (ferromagnetic in r²SCAN, unlike the real metal; the moments lower that metal by about 8 meV per Sr atom), antiferromagnetic bcc Cr, trigonal Te and O₂ molecules.", "Another structure of this formula, one from Alexandria in space group P-31c, is level with the crystal, and has nearly the same volume.", "In its magnetic order, a distortion strains the crystal by up to 1.2% and shifts atoms by up to 0.08 Å, which is averaged out in the structure that is given. Before that averaging, Cr has 6 O at 1.84 to 1.98 Å.", "Without a U, the gap in r²SCAN of a compound with moments on an open d shell can be several times too narrow."]}, "run_times": {"relaxation_and_ground_state": ["r²SCAN single point, 11 runs (spin-polarised): from 21 s (9 atoms, 81 k-points) to 2.4 min (9 atoms, 900 k-points) on 4 vCPUs, summing to 6.8 min.", "r²SCAN single point (18 atoms, 147 k-points, spin-polarised, light settings): 10 s on 16 vCPUs (AMD EPYC).", "r²SCAN relaxation (9 atoms, 448 k-points, spin-polarised, 6 steps): 1.7 min on 4 vCPUs (AMD EPYC 9R45).", "r²SCAN single point, 5 runs: from 13 s (9 atoms, 294 k-points, light settings) to 6.3 min (36 atoms, 98 k-points, spin-polarised) on 4 vCPUs, summing to 7.8 min.", "r²SCAN single point, 9 runs (spin-polarised): from 15 s (18 atoms, 144 k-points, light settings) to 60 s (36 atoms, 96 k-points, light settings) on 16 vCPUs (AMD EPYC), summing to 4.8 min.", "r²SCAN relaxation (18 atoms, 90 k-points, spin-polarised, 7 steps): 31 s on 16 vCPUs (AMD EPYC).", "r²SCAN relaxation, 2 runs (36 atoms, spin-polarised): 7 s (45 k-points, 9 steps) and 9 s (98 k-points, 6 steps) on one H100 GPU.", "r²SCAN relaxation (9 atoms, 144 k-points, spin-polarised, 10 steps): 46 s on 4 vCPUs (Intel Xeon 6975P-C).", "r²SCAN single point with band energies (36 atoms, 98 k-points, bands at 101 k-points, spin-polarised): 93 s on 16 vCPUs (AMD EPYC).", "r²SCAN single point with band energies, 2 runs (36 atoms, spin-polarised): 4 s (32 k-points, bands at 12 k-points) and 5 s (98 k-points, bands at 27 k-points) on one H100 GPU.", "r²SCAN+SOC single point with band energies (36 atoms, 32 k-points, bands at 12 k-points): 5.3 min on 16 vCPUs (AMD EPYC).", "Together these used 4.4 vCPU-hours and 25 s of an H100."]}}